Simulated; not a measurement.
{"formula": "FeCo", "space_group": "Pm-3m", "property": "vacancy", "of": {"defect": "Co vacancy", "charge": 0}, "method": {"name": "r²SCAN supercell, relaxed in a fixed cell", "program": "dft", "known_error": "In 25 pure metals the vacancy's energy was 0.3 eV from the measured one on average and up to 1.1 eV off; no alloy or metallic compound was checked, and of magnetic compounds only two oxides, whose O vacancies were 0.3 and 0.9 eV too high."}, "notes": ["It is in a ferromagnetic supercell of 64 atoms that repeats every 9.8 Å.", "In the compound the chemical potential of Co is at most its element's, and wherever it is lower, the vacancy costs less by as much.", "The remaining notes are on the crystal's structure and ground state.", "r²SCAN can give a metal moments that are too large, or that the real one lacks, and can choose the wrong order."], "structure": {"cell": {"a": 2.838}, "sites": [["Fe", "1a", 0, 0, 0], ["Co", "1b", 0.5, 0.5, 0.5]], "relaxed_in": "r²SCAN", "starting_structure": "a measured one from the Crystallography Open Database"}, "values": {"formation_energy_with_its_atom_put_in_its_element_eV": 2.01, "the_same_with_no_atom_moved_eV": 2.22, "element_as": "ferromagnetic fcc Co (space group Fm-3m, lower in r²SCAN than its usual form)", "change_of_net_moment_muB": -2.2}, "ground_state": {"method": "r²SCAN", "program": "dft", "energy_above_hull_meV_per_atom": 0, "magnetic_order": "ferromagnetic"}, "notes_on_the_results": {"notes": ["Relaxing moves the nearest atoms: 8 Fe by 0.08 Å inwards on average; 6 Co by 0.02 Å outwards on average.", "A learned potential (PET-OMat) gave DFT its first guess, and found no other low minimum by pushing the atoms around this vacancy."]}, "run_times": {"this_property": ["The learned potential PET-OMat, relaxations of a supercell with a vacancy (63 atoms, 1 defect position): 26 s on 16 vCPUs (AMD EPYC).", "r²SCAN relaxation in a fixed cell, 2 runs (3×3×3 k-mesh, spin-polarised, 3 steps): 2.9 min (64 atoms) and 5.9 min (63 atoms) on 16 vCPUs (AMD EPYC).", "r²SCAN single point, 2 runs (2 atoms, spin-polarised): 2 s (864 k-points) and 6 s (6,912 k-points) on 4 vCPUs (AMD EPYC).", "r²SCAN single point, 2 runs (63 atoms, spin-polarised): 2.5 min (3×3×3 k-mesh) and 4.5 min (6×6×6 k-mesh) on 16 vCPUs (AMD EPYC).", "Together these used 4.3 vCPU-hours.", "Its runs, timed or not, include those on the perfect crystal, but not any shared ones behind its element's energy."]}}